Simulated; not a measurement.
{"formula": "CsMnScS3", "space_group": "Cmcm", "property": "Bader charges", "method": {"name": "r²SCAN+rVV10, with Bader's analysis of the density", "program": "our DFT code", "known_error": "In our tests on over 100 crystals, our DFT code's and VASP's mean charges of an element differed by 0.01 e in the median, and by about 0.3 e at most, in perchlorates, where our DFT code's match a calculation with all the electrons."}, "notes": ["A Bader charge is not an oxidation state: in a salt it's usually smaller, and in an alloy it also counts how the atoms share the space.", "Our own script averages the atoms' charges, and gives any maximum of the density on a bond between two like atoms of a non-metal or metalloid to those atoms.", "The remaining notes are on the crystal's structure and ground state.", "Without a U, the gap in r²SCAN+rVV10 of a compound with moments on an open d shell can be several times too narrow.", "r²SCAN+rVV10 can choose the wrong magnetic order, or give one to a crystal that really has none."], "values": {"mean_charges_e": {"Cs": 0.82, "Mn": 1.12, "Sc": 1.87, "S": -1.27}, "mean_basin_volumes_Å3": {"Cs": 35.5, "Mn": 12.5, "Sc": 10.3, "S": 30.6}}, "structure": {"cell": {"a": 3.849, "b": 15.323, "c": 10.172}, "sites": [["Cs", "4c", 0, 0.2614, 0.25], ["Mn", "4c", 0, 0.5403, 0.25], ["Sc", "4a", 0, 0, 0], ["S", "4c", 0, 0.9504, 0.25], ["S", "8f", 0, 0.3885, 0.548]], "relaxed_in": "r²SCAN+rVV10", "starting_structure": "a calculated one from the Alexandria database"}, "ground_state": {"method": "r²SCAN+rVV10", "program": "our DFT code", "energy_above_hull_meV_per_atom": 15, "magnetic_order": "antiferromagnetic"}, "run_times": {"this_property": ["Our DFT code, r²SCAN+rVV10 single point with Bader charges (24 atoms, 60 k-points, spin-polarised): 47 s on 16 vCPUs (Intel Xeon)."]}}